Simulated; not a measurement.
{"formula": "Sr3Th3NpN8", "space_group": "R-3m", "property": "relaxed structure and formation energy", "method": {"name": "r²SCAN", "program": "dft", "known_error": "On compounds of Pa to Cm in our tests, with or without rVV10, it missed over 50 measured formation enthalpies by 0.07 to 0.08 eV per atom and 147 volumes by 2.2% on average."}, "notes": ["A learned potential took the relaxation's first steps, and DFT finished it. No distortion of lower symmetry was looked for, except any that an order of spins or orbitals brings, so the crystal may be unstable against one.", "The values with spin–orbit coupling rest on a further run, with no atom moved and the spins started along c. All the others leave it out. With Pa to Cm we haven't tested the coupling's effect on the formation energy against measurement, and it can differ much between functionals and between programs.", "The hull is built from a list of measured and predicted phases of these elements, in the same method. Most of those were relaxed by a learned potential and then loosely by DFT, which in a few left the potential's cell as it was.", "In our tests the cohesive energies of Th to Cm missed by up to 1 eV per atom.", "A label such as N1 counts that element's sites, in the structure's order.", "The formation energy is relative to fcc Sr (ferromagnetic in r²SCAN, unlike the real metal; the moments lower that metal by about 8 meV per Sr atom), fcc Th, α-Np and N₂ molecules.", "Our list of phases has no other structure of this formula, so none was compared.", "A partly filled 5f shell has several states in r²SCAN, and a calculation can end in one that is up to 0.1 eV per atom above the lowest, with another gap and another ranking of the magnetic orders.", "The moments on neptunium are the spins alone, without the orbital moment, which opposes the spin and is usually as large or larger. The real moments on neptunium, and their order, may be quite different, or they may vanish.", "Thorium and neptunium have no stable isotopes, so this crystal is radioactive.", "With spin–orbit coupling a gap in r²SCAN is usually too narrow, so it needn't be nearer the real one than the gap without.", "r²SCAN can choose the wrong magnetic order, or give one to a crystal that really has none."], "structure": {"cell": {"a": 7.303, "c": 18.104}, "sites": [["Sr", "9d", 0.5, 0, 0.5], ["Th", "9e", 0.5, 0, 0], ["Np", "3a", 0, 0, 0], ["N", "6c", 0, 0, 0.2626], ["N", "18h", 0.1492, 0.8508, 0.0619]], "relaxed_in": "r²SCAN", "before_relaxation": {"source": "a calculated one from the Alexandria database", "space_group": "R-3m", "cell": {"a": 7.32, "c": 18.175}, "sites": [["Sr", "9d", 0.5, 0, 0.5], ["Th", "9e", 0.5, 0, 0], ["Np", "3a", 0, 0, 0], ["N", "6c", 0, 0, 0.2628], ["N", "18h", 0.1493, 0.8507, 0.0615]]}}, "values": {"formation_energy_eV_per_atom": -1.487, "energy_above_hull_meV_per_atom": 27, "cohesive_energy_eV_per_atom": 5.88, "band_gap_eV": 1.52, "gap_is_direct": false, "least_direct_gap_eV": 1.53, "density_g_per_cm3": 7.79, "volume_Å3_per_atom": 18.58, "magnetic_order": "antiferromagnetic", "kind_of_order_is_decided_in_this_method": true, "net_moment_μB_per_formula_unit": 0.0, "formation_energy_with_spin_orbit_eV_per_atom": -1.506, "band_gap_with_spin_orbit_eV": 1.28, "dimensions_of_bonding": 3, "is_polar": false, "nearest_neighbours_Å": {"Np–N": 2.19, "Th–N": 2.47, "Sr–N": 2.73}, "neighbours": {"Sr": "6 N (2 at 2.73 and 4 at 2.76 Å) [SrN₆ octahedron, angles 73 to 107°]", "Th": "6 N (2 at 2.47 and 4 at 2.49 Å), 4 Th at 3.65 Å and 2 Np at 3.65 Å [ThN₆ octahedron, angles 72 to 108°]", "Np": "6 N at 2.19 Å and 6 Th at 3.65 Å [NpN₆ octahedron, angles 84 to 96°]", "N1": "3 Th at 2.47 Å and 3 Sr at 2.73 Å", "N2": "1 Np at 2.19 Å, 2 Th at 2.49 Å and 2 Sr at 2.76 Å"}, "shortest_distances_of_other_pairs_Å": {"Sr–Sr": 3.65, "Sr–Th": 3.68, "Sr–Np": 3.68}, "lowest_mixture_of_other_formulas": [{"formula": "SrThN2", "space_group": "R-3m", "share_of_atoms": 0.4, "formation_energy_eV_per_atom": -1.535, "structure_is_by_analogy": true}, {"formula": "Th3NpN6", "space_group": "R-3", "share_of_atoms": 0.333, "formation_energy_eV_per_atom": -1.753, "structure_is_from": "Alexandria"}, {"formula": "Sr3NpN4", "space_group": "P2/c", "share_of_atoms": 0.267, "formation_energy_eV_per_atom": -1.186, "structure_is_by_analogy": true}], "energy_above_that_mixture_meV_per_atom": 27}, "notes_on_the_results": {"notes": ["Through its 6 N, Sr shares edges with 4 Sr, 4 Th and 2 Np, and corners with 6 Th. Through its 6 N, Th shares edges with 4 Sr, 4 Th and 2 Np, and corners with 6 Sr. Through its 6 N, Np shares edges with 6 Sr and 6 Th.", "Its gap is called direct or indirect in the zone of the magnetic cell, which is twice as large as the crystal's primitive cell and folds its bands. r²SCAN puts the filled 5f levels of neptunium too high and the empty ones too low, so the real gap may be much wider than r²SCAN's."]}, "run_times": {"relaxation_and_ground_state": ["The learned potential PET-OMat, first guess at the structure, which DFT may not use (15 atoms): 9 s on 4 vCPUs (AMD EPYC).", "r²SCAN single point, 6 runs: from 19 s (15 atoms, 50 k-points, light settings) to 86 s (15 atoms, 5×5×5 k-mesh, spin-polarised) on 4 vCPUs (Intel Xeon), summing to 4.9 min.", "r²SCAN single point, 8 runs (spin-polarised): from 16 s (30 atoms, 32 k-points, light settings) to 2.5 min (30 atoms, 100 k-points) on 16 vCPUs, summing to 7.2 min.", "r²SCAN relaxation (15 atoms, 50 k-points, spin-polarised, 7 steps): 30 s on 16 vCPUs (AMD EPYC).", "r²SCAN single point with band energies, 3 runs (30 atoms, spin-polarised): from 23 s (12 k-points, bands at 12 k-points) to 1.9 min (100 k-points, bands at 53 k-points) on 16 vCPUs, summing to 3.1 min.", "r²SCAN+SOC single point with band energies, 2 runs (30 atoms, 12 k-points): 5.2 min (bands at 12 k-points) and 47 min (with a search for the band edges over many further k-points) on 16 vCPUs (Intel Xeon).", "Together these used 17 vCPU-hours."]}}